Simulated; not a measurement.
{"material": "amorphous SiO₂/largely crystalline HfO₂ with an oxide layer of 75% Mg and 25% Zr", "family": "dipole layers between amorphous silica and largely crystalline hafnia", "design": {"dopant": "Zr", "codopant": "Mg", "share": 75}, "added_cations_1e14_per_cm2": {"Mg": 5.44, "Zr": 1.81}, "method": "Learned potentials made this structure. NEP89 quenched the two films, and PET-MAD relaxed them, and then, with every mass set to 25 u, melted the middle of the stack at 5000 K, held it at 3200 K for 4.5 ps, cooled it to 1400 K in 9 ps and then to 100 K, and relaxed it. r²SCAN at 500 eV (PAW, Γ point, dipole correction) then relaxed it for up to 12 steps, towards 0.12 eV/Å. Atoms tagged 0 stayed where the potentials put them, and those tagged 2 moved as one body. The undoped stacks' and crystalline oxides' values were calculated beforehand in the DFT code, with the same PAW files. A threshold shift is the vacuum step of a blank, which is the same stack with a layer of HfO₂, less this stack's.", "check_against_measurements": "This method missed its check: for six elements, differences between mean shifts were 0.32 V off, where 0.25 was allowed and predicting no change gives 0.44. That supports a large change's direction, and not its size. The other quantities are unchecked. No measured shift was compared for Zr.", "limits": "There is no silicon channel, gate metal or fixed charge, and the layer was put at the interface by hand. The potentials have no explicit long-range electrostatics. PET-MAD's energies favour large dipoles more than r²SCAN's do, so it probably exaggerates differences between layers. The slab's free faces can set its gap. The melt's height is fixed by an assumed volume for each oxide, which the added thickness mostly repeats.", "note": "This is one small glass. Its step scatters from glass to glass by 0.6 to 1.2 V, depending on the layer, so only the mean of many is a prediction. A state's shares are as the DFT code divides it among the atoms, and another division would give other shares.", "zero_of_the_shifts": "The blank only adds HfO₂ to HfO₂, which should shift nothing, yet its vacuum step lies 0.26 ± 0.05 V from that of the stack with no layer, for an unknown cause. So the zero of these shifts is unsure by about that much, and those from the blank were mostly more negative than the measured ones. This layer's mean shift is negative from the blank and positive from the stack with no layer, so the calculation doesn't show which way it moves a threshold.", "threshold_shift_of_all_cells_V": {"mean": -0.155, "standard_error": 0.074, "cells": 128, "mean_from_the_stack_with_no_layer": 0.11}, "r2SCAN": {"vacuum_step_hafnia_less_silica_eV": -1.146, "slab_gap_eV": 3.751, "highest_filled_state_shares": {"O": 0.95, "Si": 0.03, "Hf": 0.01, "Zr": 0.0, "Mg": 0.01}, "lowest_empty_state_shares": {"O": 0.4, "Si": 0.0, "Hf": 0.6, "Zr": 0.0, "Mg": 0.0}, "threshold_shift_V": 0.119, "largest_force_left_eV_per_angstrom": 0.128, "dopants": {"Mg": {"effective_coordination_number": 4.04, "oxygen_bond_angstrom": 2.003, "share_of_its_oxygens_on_Si": 0.41, "share_of_its_oxygens_on_Hf": 0.53}, "Zr": {"effective_coordination_number": 5.33, "oxygen_bond_angstrom": 2.084, "share_of_its_oxygens_on_Si": 0.4, "share_of_its_oxygens_on_Hf": 0.5}}, "Si_O_Si_bridges": 43, "oxygens_on_one_Si": 9, "O_O_bonds": 0}, "structure_from_the_learned_potentials": {"cell_angstrom": [10.5, 10.5, 28.0], "elements": "O Si O Si O O O O O O Si O Si O O O O Si O Si O O O Si O O Si O O O O Si Si Si O O Si O Si O O O O O O O Si Si Si O Si O Si Si O Si O O O O Si O Si Si O O O O O O Si O O Hf O O O O O O O Hf O O Hf O O Hf Hf Hf Hf O O O O O Hf O O O O O Hf O Hf Hf Hf O Hf O Hf Hf O O O Hf O Hf Hf O O O O Hf O O O O O O Hf O O Hf O O Hf O O Hf Hf O O O O O Zr Mg Mg O O Mg O Zr O Mg Mg Mg O O O O", "tags": "100011000101101101011011100110011111000111001110001001111000010000000100112112122211122211122211212112212121122112112112212212222112221121122211111111111111111111", "positions_angstrom": [[1.052, 3.095, 10.206], [8.499, 0.38, 6.331], [6.005, 5.307, 7.923], [9.253, 5.872, 6.866], [10.407, 1.624, 13.097], [6.731, 3.614, 10.015], [2.183, 1.842, 8.112], [8.112, 10.235, 7.774], [0.698, 2.908, 6.192], [6.397, 0.45, 9.942], [9.8, 2.844, 7.039], [8.589, 6.901, 10.74], [0.974, 1.84, 9.24], [5.594, 0.103, 7.305], [2.214, 5.342, 10.71], [9.102, 0.091, 11.376], [1.512, 9.627, 7.78], [6.352, 9.503, 10.837], [10.091, 1.973, 8.375], [8.679, 7.798, 9.448], [4.313, 4.234, 9.545], [7.318, 10.379, 5.319], [8.444, 2.538, 11.523], [3.832, 5.225, 10.743], [8.113, 1.118, 13.789], [7.854, 5.862, 6.034], [1.434, 7.113, 6.017], [0.59, 9.01, 11.906], [2.587, 8.418, 9.752], [1.994, 0.681, 5.751], [9.397, 4.352, 7.405], [1.738, 8.943, 13.047], [10.405, 9.881, 10.744], [1.169, 4.254, 11.34], [2.98, 8.067, 12.361], [4.766, 9.251, 10.766], [5.011, 2.874, 6.116], [5.503, 6.865, 5.816], [4.252, 7.87, 5.824], [7.11, 8.705, 9.439], [2.278, 10.404, 13.417], [0.919, 0.486, 10.122], [9.069, 6.907, 8.13], [4.816, 9.271, 5.108], [9.831, 8.914, 9.573], [4.417, 6.721, 10.465], [7.17, 3.531, 11.625], [2.5, 8.381, 8.172], [2.096, 2.129, 6.507], [8.59, 2.023, 6.309], [3.676, 8.078, 10.902], [5.71, 4.23, 5.535], [5.738, 3.947, 8.8], [8.996, 5.925, 12.025], [7.677, 4.976, 12.109], [9.001, 1.331, 12.418], [10.26, 4.992, 11.553], [1.685, 7.072, 7.636], [0.053, 6.23, 5.898], [9.991, 10.393, 6.025], [1.025, 9.971, 6.25], [4.324, 4.863, 12.221], [6.66, 10.376, 8.487], [6.28, 5.552, 6.322], [3.852, 8.416, 7.291], [5.303, 1.534, 5.234], [3.381, 3.003, 6.082], [5.571, 2.79, 7.661], [1.128, 8.597, 5.422], [1.861, 3.593, 12.637], [5.718, 0.02, 5.682], [2.946, 6.941, 5.331], [10.08, 5.351, 16.999], [8.413, 9.263, 17.231], [6.508, 9.195, 21.072], [6.62, 4.944, 17.426], [1.174, 7.996, 19.172], [6.505, 3.948, 21.074], [6.202, 2.949, 12.786], [8.258, 3.622, 22.884], [8.258, 8.874, 22.885], [4.756, 5.063, 21.367], [2.957, 10.488, 17.209], [1.25, 0.35, 19.181], [9.832, 1.368, 18.792], [10.006, 9.197, 21.069], [1.264, 1.18, 22.832], [8.256, 10.311, 21.359], [1.397, 4.133, 16.628], [3.17, 1.347, 18.765], [8.532, 3.997, 17.416], [10.01, 1.222, 20.878], [4.758, 1.18, 22.831], [3.004, 3.95, 21.074], [5.873, 2.152, 16.927], [8.11, 7.657, 18.41], [4.758, 10.31, 21.36], [2.801, 2.847, 17.506], [1.255, 3.62, 22.892], [10.03, 0.099, 17.206], [5.002, 7.634, 18.281], [6.507, 6.473, 20.882], [3.006, 7.726, 22.464], [8.156, 3.083, 15.679], [3.006, 2.473, 22.459], [4.749, 3.876, 17.463], [10.007, 2.476, 22.46], [1.269, 5.416, 19.157], [1.237, 9.297, 17.68], [1.252, 8.873, 22.886], [1.257, 5.061, 21.367], [10.105, 6.616, 18.661], [8.324, 8.879, 15.327], [3.009, 1.226, 20.872], [3.646, 2.105, 14.122], [3.0, 6.576, 18.737], [4.752, 3.62, 22.888], [6.539, 6.395, 18.795], [4.577, 9.206, 17.076], [10.01, 3.945, 21.073], [8.25, 1.183, 22.829], [10.408, 2.992, 17.845], [1.263, 6.433, 22.836], [1.256, 10.313, 21.359], [8.438, 5.284, 19.226], [3.011, 6.476, 20.88], [3.005, 9.201, 21.077], [10.006, 6.472, 20.882], [8.259, 6.432, 22.837], [10.252, 8.022, 17.021], [6.397, 1.188, 18.633], [6.505, 1.223, 20.873], [4.758, 8.87, 22.885], [6.508, 7.724, 22.464], [3.186, 5.286, 17.276], [8.051, 2.466, 18.67], [10.007, 7.728, 22.461], [4.746, 5.292, 19.267], [2.691, 7.925, 17.167], [6.505, 2.475, 22.457], [8.259, 5.062, 21.364], [4.757, 6.43, 22.842], [0.932, 2.811, 15.309], [8.257, 10.496, 19.185], [4.242, 8.706, 15.235], [9.262, 6.7, 13.359], [3.555, 4.072, 13.868], [2.782, 7.215, 15.259], [7.217, 9.837, 14.041], [4.823, 2.532, 19.1], [5.015, 4.01, 15.384], [3.968, 0.111, 14.311], [5.785, 0.462, 14.74], [6.284, 2.352, 14.759], [2.303, 5.257, 14.994], [9.661, 2.132, 14.858], [9.858, 7.672, 14.841], [1.721, 1.83, 13.597], [6.493, 9.998, 17.303], [6.918, 9.285, 12.25], [1.254, 8.16, 14.388], [4.695, 10.462, 19.166]]}, "structure_after_r2SCAN": {"cell_angstrom": [10.5, 10.5, 28.0], "elements": "O Si O Si O O O O O O Si O Si O O O O Si O Si O O O Si O O Si O O O O Si Si Si O O Si O Si O O O O O O O Si Si Si O Si O Si Si O Si O O O O Si O Si Si O O O O O O Si O O Hf O O O O O O O Hf O O Hf O O Hf Hf Hf Hf O O O O O Hf O O O O O Hf O Hf Hf Hf O Hf O Hf Hf O O O Hf O Hf Hf O O O O Hf O O O O O O Hf O O Hf O O Hf O O Hf Hf O O O O O Zr Mg Mg O O Mg O Zr O Mg Mg Mg O O O O", "tags": "100011000101101101011011100110011111000111001110001001111000010000000100112112122211122211122211212112212121122112112112212212222112221121122211111111111111111111", "positions_angstrom": [[1.061, 3.161, 10.11], [8.499, 0.38, 6.331], [6.005, 5.307, 7.923], [9.253, 5.872, 6.866], [10.517, 1.551, 13.137], [6.773, 3.606, 9.976], [2.183, 1.842, 8.112], [8.112, 10.235, 7.774], [0.698, 2.908, 6.192], [6.441, 0.442, 9.949], [9.8, 2.844, 7.039], [8.723, 6.942, 10.764], [0.98, 1.853, 9.225], [5.594, 0.103, 7.305], [2.268, 5.415, 10.618], [9.171, 0.081, 11.39], [1.512, 9.627, 7.78], [6.397, 9.472, 10.804], [10.091, 1.973, 8.375], [8.733, 7.805, 9.447], [4.288, 4.198, 9.469], [7.318, 10.379, 5.319], [8.564, 2.551, 11.519], [3.879, 5.289, 10.591], [8.133, 1.043, 13.7], [7.854, 5.862, 6.034], [1.434, 7.113, 6.017], [0.655, 8.956, 11.846], [2.59, 8.488, 9.744], [1.994, 0.681, 5.751], [9.397, 4.352, 7.405], [1.846, 8.88, 12.942], [10.458, 9.875, 10.723], [1.277, 4.282, 11.255], [3.066, 7.967, 12.264], [4.805, 9.264, 10.744], [5.011, 2.874, 6.116], [5.503, 6.865, 5.816], [4.252, 7.87, 5.824], [7.145, 8.677, 9.436], [2.42, 10.347, 13.24], [0.955, 0.518, 10.14], [9.069, 6.907, 8.13], [4.816, 9.271, 5.108], [9.861, 8.949, 9.53], [4.447, 6.766, 10.203], [7.272, 3.536, 11.557], [2.5, 8.381, 8.172], [2.096, 2.129, 6.507], [8.59, 2.023, 6.309], [3.73, 8.073, 10.801], [5.71, 4.23, 5.535], [5.738, 3.947, 8.8], [9.104, 5.913, 12.014], [7.771, 4.983, 12.024], [9.111, 1.336, 12.42], [10.375, 4.994, 11.554], [1.685, 7.072, 7.636], [0.053, 6.23, 5.898], [9.991, 10.393, 6.025], [1.025, 9.971, 6.25], [4.536, 4.984, 12.005], [6.66, 10.376, 8.487], [6.28, 5.552, 6.322], [3.852, 8.416, 7.291], [5.303, 1.534, 5.234], [3.381, 3.003, 6.082], [5.571, 2.79, 7.661], [1.128, 8.597, 5.422], [2.092, 3.548, 12.432], [5.718, 0.02, 5.682], [2.946, 6.941, 5.331], [10.441, 5.629, 16.552], [8.836, 9.466, 16.979], [6.956, 9.399, 20.691], [7.021, 5.164, 17.04], [1.684, 8.207, 18.806], [6.954, 4.152, 20.692], [6.254, 2.958, 12.677], [8.706, 3.826, 22.503], [8.706, 9.078, 22.504], [5.204, 5.267, 20.986], [3.438, 10.696, 16.798], [1.676, 0.554, 18.756], [10.266, 1.61, 18.415], [10.455, 9.4, 20.688], [1.712, 1.384, 22.451], [8.704, 10.515, 20.978], [1.791, 4.286, 16.287], [3.632, 1.529, 18.39], [8.904, 4.221, 17.04], [10.458, 1.426, 20.497], [5.206, 1.384, 22.45], [3.452, 4.154, 20.693], [6.208, 2.298, 16.672], [8.565, 7.88, 18.188], [5.206, 10.514, 20.979], [3.214, 3.091, 17.213], [1.703, 3.824, 22.511], [10.356, 0.455, 16.705], [5.496, 7.87, 17.776], [6.955, 6.677, 20.501], [3.454, 7.93, 22.082], [8.496, 3.1, 15.426], [3.454, 2.677, 22.078], [5.128, 4.1, 17.163], [10.455, 2.68, 22.079], [1.715, 5.618, 18.75], [1.716, 9.486, 17.289], [1.701, 9.077, 22.505], [1.705, 5.265, 20.985], [10.547, 6.812, 18.323], [8.573, 8.829, 15.172], [3.458, 1.43, 20.491], [3.905, 1.998, 13.751], [3.461, 6.836, 18.345], [5.201, 3.824, 22.506], [6.957, 6.642, 18.401], [5.058, 9.458, 16.478], [10.458, 4.149, 20.692], [8.698, 1.387, 22.448], [10.78, 3.275, 17.512], [1.711, 6.637, 22.455], [1.704, 10.516, 20.978], [8.879, 5.47, 18.838], [3.46, 6.68, 20.498], [3.454, 9.405, 20.696], [10.455, 6.676, 20.501], [8.707, 6.636, 22.456], [10.654, 8.284, 16.789], [6.836, 1.37, 18.342], [6.953, 1.427, 20.492], [5.206, 9.074, 22.504], [6.956, 7.928, 22.083], [3.621, 5.561, 16.868], [8.469, 2.676, 18.303], [10.455, 7.932, 22.08], [5.172, 5.541, 18.888], [3.141, 8.16, 16.778], [6.953, 2.679, 22.076], [8.707, 5.266, 20.983], [5.205, 6.634, 22.46], [1.332, 2.837, 15.112], [8.751, 10.717, 18.847], [4.624, 8.655, 14.755], [9.368, 6.617, 13.382], [3.913, 3.961, 13.572], [3.205, 7.182, 14.945], [7.349, 9.716, 13.98], [5.237, 2.762, 18.794], [5.32, 4.006, 15.098], [4.246, 0.05, 13.822], [5.894, 0.353, 14.828], [6.594, 2.294, 14.637], [2.671, 5.232, 14.636], [10.078, 1.926, 15.024], [10.12, 7.527, 14.83], [1.918, 1.808, 13.39], [6.965, 10.215, 17.055], [6.944, 9.237, 12.215], [1.474, 8.098, 14.304], [5.135, 10.675, 18.836]]}, "run_times": ["melt and quench of 2 cells with the learned potential PET-MAD, 64 runs (162 atoms): 2,016 to 4,498 s each on 4 vCPUs (AMD EPYC, Intel Xeon).", "r²SCAN relaxation, 128 runs (162 atoms): 100 to 1,011 s each on 16 vCPUs (AMD EPYC, Intel Xeon).", "HSE06 single point, 4 runs (162 atoms): 415 to 846 s each on 16 vCPUs (AMD EPYC, Intel Xeon)."]}